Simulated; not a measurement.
{"formula": "FePt5", "space_group": "P-62m", "property": "magnetocrystalline anisotropy and orbital moments", "method": {"name": "r²SCAN with spin–orbit coupling, in the projected form, by second variation, summed by tetrahedra", "program": "dft", "known_error": "On 20 ferromagnetic metals in our tests, given their measured structures and orders, it had the measured easy direction for 16 and the anisotropy constant within a factor of two for 10, but another order can reverse its sign. r²SCAN has no unique form for spins that can tilt. On 60 random magnets with small cells, in the DFT code but with smearing, older PAW data and coarser k-meshes, the spin–orbit part in its multicollinear form, which we trust less, differed from the projected form's by a median of 21%, and had the other sign for 6. In the projected form, second variation came within 10% of self-consistent runs for 56 of the 58 of those that had both."}, "notes": ["With so heavy an element, second variation can be a third off a self-consistent result.", "The anisotropy is for 0 K, and includes the dipolar energy. We haven't tested the orbital moments against measurements.", "An element's sites are numbered as they come in the structure.", "The remaining notes are on the crystal's structure and ground state.", "r²SCAN puts the magnetic metals Cr, Fe and Co too low in energy beside many of their compounds, so one that has been made can seem unstable, most of all where that element is among its competing phases.", "r²SCAN can give a metal moments that are too large, or that the real one lacks, and can choose the wrong order."], "structure": {"cell": {"a": 4.789, "c": 4.523}, "sites": [["Fe", "1a", 0, 0, 0], ["Pt", "2c", "1/3", "2/3", 0], ["Pt", "3g", 0.3325, 0, 0.5]], "relaxed_in": "r²SCAN", "starting_structure": "a calculated one from the Alexandria database"}, "values": {"anisotropy_constant_MJ_per_m3": -4.57, "anisotropy_energy_meV_per_magnetic_atom": -2.6, "easy_plane_at_right_angles_to": "c", "direction_is_clear_of_the_k_point_error": true, "field_that_turns_it_out_of_the_plane_T": 17, "spin_magnetisation_T": 0.69, "orbital_moments_μB": {"spins along c": {"Fe": 0.065, "Pt1": 0.084, "Pt2": 0.068}, "spins along a": {"Fe": 0.07, "Pt1": 0.085, "Pt2": 0.081}}}, "ground_state": {"method": "r²SCAN", "program": "dft", "energy_above_hull_meV_per_atom": 82, "magnetic_order": "ferromagnetic"}, "notes_on_the_results": {"notes": ["Spin–orbit coupling is added to the collinear state by second variation. In r²SCAN the spin moments within atomic spheres are Fe 3.55, Pt1 0.39, Pt2 0.39 μB. The magnetic atoms are taken to be those of Fe.", "The spins lie in the plane at right angles to c. Along c they cost 2.56 meV per magnetic atom more, so K = −4.57 MJ/m³, to within about 0.49 from the k-points and how they are summed.", "In meV per magnetic atom, the energy along a less that along c is made of −2.65 from spin–orbit coupling in second variation with smearing, +0.09 from removing the smearing and +0.00 from the dipolar fields between the atoms (without a sample's shape). Half the change in each element's spin–orbit energy is Fe +0.08, Pt −4.49. That splits what two elements cause together equally between them, and would add up to the first part if second order were exact. Here the shares add up to −4.41, which is far from it, so they are at best a rough guide to which element causes the anisotropy.", "Orbital moments are means over a site's atoms, projected on orthogonalised (Löwdin) atomic orbitals, in second variation, and positive where parallel to the atom's spin.", "As a magnet it has no easy axis, and so no magnetic hardness.", "The dipolar part is summed over the spin density of the run without spin–orbit coupling. It leaves out each atom's field on itself, taking an atom to be all the points that lie nearest to it.", "In its projected form, r²SCAN sees the spin density only along the direction that is being tested, so a tilt of the spins away from that direction has no exchange field.", "By the DFT code's own check, second variation's spin–orbit part may be off even in sign, through terms of higher order in the coupling or too coarse a k-mesh.", "The finest k-mesh has 13,824 points. The directions' energies are summed on it by tetrahedra, which have no smearing but converge more slowly with the k-mesh. The density, the spin and orbital moments and the elements' shares have a Gaussian smearing of 0.1 eV. The PAW data and the cutoff, of 627 eV, are the defaults of the DFT code.", "The remaining notes are on the crystal's structure and ground state.", "The crystal lies 82 meV per atom above another structure of this formula, one from OQMD in space group Cmmm."]}, "run_times": {"this_property": ["r²SCAN single point (6 atoms, 8×8×8 k-mesh, spin-polarised): 44 s on 4 vCPUs (Intel Xeon).", "NumPy and SciPy, dipolar sum over the spin density: 6 s on 4 vCPUs (Intel Xeon).", "r²SCAN single point with force-theorem magnetic anisotropy, continued from the converged state, 2 runs (6 atoms, 8×8×8 k-mesh, spin-polarised): 5.3 min (16×16×16 k-mesh for the non-self-consistent bands) and 22 min (24×24×24 k-mesh for the non-self-consistent bands) on 4 vCPUs (Intel Xeon).", "Together these used 1.8 vCPU-hours."]}}